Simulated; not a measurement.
{"formula": "BaCuCrS3", "space_group": "Cmcm", "property": "magnetocrystalline anisotropy and orbital moments", "method": {"name": "r²SCAN with spin–orbit coupling, in the projected form, by second variation, without the spins' canting", "program": "dft", "known_error": "On insulators with first-row d³ or high-spin d⁵ ions in our tests, it missed the measured anisotropy by up to 0.35 meV per magnetic atom. On eight of those in the DFT code, second variation missed by up to 0.13 meV, which was half of that crystal's measured value, and gave the wrong sign for one with a tiny anisotropy. r²SCAN has no unique form for spins that can tilt. On 60 random magnets with small cells, in the DFT code but with older PAW data and coarser k-meshes, the spin–orbit part in its multicollinear form, which we trust less, differed from the projected form's by a median of 21%, and had the other sign for 6."}, "notes": ["The anisotropy is for 0 K, and includes the dipolar energy. We haven't tested the orbital moments against measurements.", "An element's sites are numbered as they come in the structure.", "The remaining notes are on the crystal's structure and ground state.", "r²SCAN can choose the wrong magnetic order, or give one to a crystal that really has none."], "caution": "Some of these results are doubtful; see the notes after them.", "structure": {"cell": {"a": 3.823, "b": 13.205, "c": 9.531}, "sites": [["Ba", "4c", 0, 0.2518, 0.25], ["Cu", "4c", 0, 0.5327, 0.25], ["Cr", "4a", 0, 0, 0], ["S", "4c", 0, 0.9387, 0.25], ["S", "8f", 0, 0.3799, 0.5446]], "relaxed_in": "r²SCAN", "starting_structure": "a calculated one from the Alexandria database"}, "values": {"anisotropy_constant_MJ_per_m3": 0.014, "anisotropy_energy_meV_per_magnetic_atom": 0.01, "easy_axis": "b", "hard_axis": "c", "direction_is_clear_of_the_known_error": false, "spin_magnetisation_T": 0.29, "orbital_moments_μB": {"spins along b": {"Cr": -0.026}, "spins along a": {"Cr": -0.024}}}, "ground_state": {"method": "r²SCAN", "program": "dft", "energy_above_hull_meV_per_atom": 21, "magnetic_order": "ferromagnetic"}, "notes_on_the_results": {"notes": ["Spin–orbit coupling is added to the collinear state by second variation. In r²SCAN the spin moments within atomic spheres are Cr 2.90, S1 −0.04, S2 −0.05 μB. Without spin–orbit coupling, and on a rough k-mesh, the gap is about 0.3 eV.", "The easiest direction comes out as b. Spins along a cost 0.0103 meV per magnetic atom more, and along c, the hardest, 0.0805. The barrier between the first two is K = 0.0137 MJ/m³, to within about 0.0018 from the k-points and their smearing. K is less than semilocal functionals usually miss by in an insulator, so which direction is easier isn't settled.", "In meV per magnetic atom, the energy along a less that along b is made of +0.0349 from spin–orbit coupling in second variation and −0.0246 from the dipolar fields between the atoms (without a sample's shape). Half the change in each element's spin–orbit energy is Ba +0.0034, Cu +0.0040, Cr +0.0240, S +0.0028. That splits what two elements cause together equally between them, and would add up to the first part if second order were exact.", "Orbital moments are means over a site's atoms, projected on orthogonalised (Löwdin) atomic orbitals, in second variation, and positive where parallel to the atom's spin.", "The anisotropy field 2|K|/M would be 0.118 T and the hardness 0.45, but no field, magnetic hardness or energy product is given as a value, since K's sign isn't settled.", "The dipolar part is summed over the spin density of the run without spin–orbit coupling. It leaves out each atom's field on itself, taking an atom to be all the points that lie nearest to it. With touching spheres as the atoms, it would be −0.0226 meV per magnetic atom, in place of −0.0246.", "In its projected form, r²SCAN sees the spin density only along the direction that is being tested, so a tilt of the spins away from that direction has no exchange field. Symmetry lets the spins cant when they lie along some of these directions. The projected form leaves out the energy of that canting, which can exceed the whole anisotropy, and reverse its sign. Second variation in the multicollinear form, which includes canting but can also give an ion a false anisotropy, above all one of spin ½, would make the whole energy along a less that along b +0.0146 meV per magnetic atom, in place of +0.0103.", "The finest k-mesh has 648 points, with a smearing of 0.05 eV. The directions are compared by their free energies at that smearing. The PAW data and the cutoff, of 528 eV, are the defaults of the DFT code.", "The remaining notes are on the crystal's structure and ground state.", "Calculated moments can open a gap as narrow as this crystal's in one that is really a metal, as r²SCAN's do in TaSe₂, though a real gap may also be wider."]}, "run_times": {"this_property": ["r²SCAN single point (12 atoms, 81 k-points, spin-polarised): 38 s on 4 vCPUs (Intel Xeon).", "NumPy and SciPy, dipolar sum over the spin density: 18 s on 4 vCPUs (Intel Xeon).", "r²SCAN single point with force-theorem magnetic anisotropy, continued from the converged state, 2 runs (12 atoms, 81 k-points, 648-point k-mesh for the non-self-consistent bands, spin-polarised): 5.1 to 8.1 min each on 4 vCPUs (Intel Xeon).", "Together these used 56 vCPU-minutes."]}}